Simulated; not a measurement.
{"formula": "Zr2NbAl", "space_group": "Cmcm", "property": "optical response and colour of a metal", "method": {"name": "r²SCAN", "program": "dft", "known_error": "In our tests on 21 metals, its reflectance near 633 nm missed the measured one by 4 percentage points in the median, but by 19 to 28 in copper, TiN and AuAl₂, and in an earlier test by 38 in VN."}, "notes": ["The spectrum is that of independent particles, without local fields or spin–orbit coupling. The free electrons' damping isn't calculated, but taken as 0.1 eV. The transitions between bands are smeared by 0.1 eV, and their lifetimes, which would smooth peaks and dips, are left out.", "A reflectance is a flat surface's at normal incidence, and the colour is that of its mirror reflection in daylight. They and ε are means over polarisations. The film is free-standing and has that mean ε, and the sunlight is AM1.5G. The sphere is far smaller than the wavelength, and a value for a range is a mean over photon energy. The dip is the lowest clear local minimum from 390 to 750 nm, and its place is only rough.", "The lowest plasmon is taken as the first energy at which ε₁ rises through zero with an ε₂ under 2, or under 5 if that zero is sharp. The strongest peak of energy loss can lie far higher. Over 8 eV ε₁ often grazes zero, so the plasmon can be many eV wide, and another zero could have counted. Its energy hasn't been tested against measurement."], "values": {"unscreened_plasma_energy_of_free_electrons_eV": 3.02, "least_unscreened_plasma_energy_over_polarisations_eV": 2.81, "polarisation_of_plasmon_and_onset": "along c", "lowest_plasmon_eV": 17.22, "interband_onset_eV": null, "reflectance_percent": {"450 nm": 54, "550 nm": 53, "633 nm": 54, "650 nm": 55}, "permittivity_at_633_nm": {"ε1": 2.7, "ε2": 23}, "dip_in_reflectance": {"wavelength_nm": 580, "reflectance_percent": 53}, "interband_ε2": {"0.5 eV": 112, "0.75 eV": 72, "1 eV": 35, "1.25 eV": 23, "1.5 eV": 22, "2 eV": 22, "3 eV": 20, "5 eV": 8.3}, "colour_CIELAB": {"L*": 78, "a*": 0, "b*": -1, "C*": 1}, "sunlight_absorbed_by_an_opaque_piece_percent": 41, "daylight_through_a_10_nm_film_percent": 19, "width_of_hyperbolic_range_eV": 0.0, "absorption_of_a_small_sphere_in_water_um2_per_um3": {"400 to 700 nm": 12, "700 to 1350 nm": 5.4}, "mean_interband_ε2_from_800_to_2500_nm": 47}, "structure": {"cell": {"a": 6.419, "b": 9.991, "c": 4.941}, "sites": [["Zr", "8g", 0.2385, 0.1032, 0.25], ["Nb", "4c", 0, 0.3607, 0.25], ["Al", "4c", 0, 0.8379, 0.25]], "relaxed_in": "r²SCAN", "starting_structure": "a guess, made by putting other elements into another crystal's structure, and relaxing or resizing it with learned potentials"}, "ground_state": {"method": "r²SCAN", "program": "dft", "energy_above_hull_meV_per_atom": 50, "magnetic_order": "none"}, "notes_on_the_results": {"notes": ["The free electrons' plasma energy is 3.02 eV (2.8 along a, 2.9 along b and 3.4 along c). The plasmon is given for light polarised along c, where the crystal conducts best. That polarisation's ε₁ first rises through zero at 1.34 eV, but with an ε₂ of 19 that is too damped to count as a plasmon. The lowest zero that is sharp, or has little loss, is the plasmon at 17.22 eV.", "For light polarised along c, the ε₂ of the transitions between bands is already over 1 at 0.3 eV, the lowest energy that is looked at, so no onset is given. A clear window, in which it stays under 1 just above the plasmon, is looked for only where the plasmon lies under 5 eV.", "At 633 nm, depending on the polarisation, it reflects 56% along a, 53% along b and 54% along c, a contrast of 3 points.", "The absorption of a small sphere of it in water has no strong, clear peak between 0.5 and 5 eV, but rises to 64 μm² per μm³ by 5 eV. The sphere's plasmon needs ε₁ near −3.5 and a small ε₂.", "From 2.42 eV to 2.89 eV, ε₁ is negative for one polarisation and positive for another, and that is the widest of several such stretches. But to count as hyperbolic it has to be larger in size than ε₂ in both, and no such range is 0.05 eV wide. Within that stretch it comes nearest at 2.71 eV, where ε is −1.3 + 21i along a, 1.4 + 21i along b and −0.27 + 20i along c."]}, "run_times": {"this_property": ["r²SCAN single point with independent-particle optics (8 atoms, 360 k-points, 180-point k-mesh for the optics, 118 bands, k·p interpolation between the k-points): 61 s on 4 vCPUs (AMD EPYC)."]}}